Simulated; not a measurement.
{"material": "AlN with Dy on 33.3% of the cation sites, stress-free", "series": ["AlN with 16 X on cation sites, in a cell of 48 formula units, stress-free: the element X changes", "AlN with n Dy on cation sites, in a cell of 48 formula units, stress-free: the number n changes"], "method": "Plane-wave PAW DFT in our DFT code, with static nuclei, in a neutral periodic cell of 48 formula units, Al32Dy16N48. Structures were searched with the learned potential PET-MAD, which also proposed the steps, and relaxed on r²SCAN+rVV10's forces at the k-point (¼, ¼, ¼). Values in r²SCAN, PBEsol and LDA are each relaxed again in that functional, on its own lattice, and HSE06's are single points on the r²SCAN+rVV10 structures. Energies, gaps and charges are taken on four k-points that include Γ, after a search for lower electronic states, which also tries spin in the main method, and in the others if the gap is narrow. A gap is between the last filled and the first empty level there, a defect's included. The smooth cutoff is centred at 570 eV, or 510 eV in HSE06. The cell's size and c/a are free, and it keeps its hexagonal or cubic shape. The cations are in one fixed quasi-random arrangement. The 4f shell of Dy is held in the core. Coordinations are Hoppe's effective ones, with their weighted bond lengths. The layered structure is the wurtzite's own cell, relaxed with each column's mean buckling held at zero, so it needn't be a minimum. Rock salt and zinc blende have a quasi-random arrangement of their own. Two cells' levels are lined up by the mean electrostatic potential at their N atoms. There is no vibrational, surface or interface energy.", "known_errors": ["The checks against measurements give mean differences, for r²SCAN+rVV10 unless another method is named. Our marks were set beforehand. A value's is in brackets, and changes between compositions or stresses have to be within 50% of their size, with 80% going the right way.", "The lattice constant a, against AlScN and GaScN films: 0.8% off on 13 values (mark 1%); the changes are 31% off; 9 of 9 go the right way. This met our marks.", "The ratio c/a, against AlScN, AlBN, GaScN and ZnMgO films: 0.9% off on 20 values (mark 1.5%); the changes are 33% off; 12 of 12 go the right way. This met our marks.", "The HSE06 gap, against AlScN, AlBN, AlYN and ZnMgO films: 12% off on 13 values (mark 10%); the changes are 39% off; 7 of 8 go the right way. This missed our marks.", "The dopant's share past which rock salt is lower than wurtzite, against where it first appears in films: 33% off on 4 values (mark 25%). This missed our marks. It's 49% against 35 to 40% in AlScN, 37% against 58% in ZnMgO, and 19% against 30% in AlCrN.", "Other dopants weren't checked, nor the effects of vacancies or strain.", "VASP's r²SCAN+rVV10 differs by 1% on 7 energies (of 339 meV per formula unit on average).", "In undoped crystals, on 33 energies (of 350 meV per formula unit on average), the differences from the RPA are 3% for r²SCAN+rVV10, 5% for r²SCAN, 9% for PBEsol, 6% for LDA and 4% for HSE06.", "A doped cell's stress-free phases are searched twice, the second time harder. So a lower form may remain.", "Another quasi-random arrangement of the dopants changed 36 energies between phases by 5% on average, and 27 meV per formula unit at most."], "energy_over_the_wurtzite_phase_meV_per_formula_unit": {"layered hexagonal (held flat)": {"r²SCAN+rVV10": 225.8, "r²SCAN": 232.0, "PBEsol": 184.2, "LDA": 186.1, "HSE06": 221.5, "methods_agree_on_the_sign": "yes"}, "rock salt": {"r²SCAN+rVV10": 314.4, "r²SCAN": 348.2, "PBEsol": 244.3, "LDA": 239.7, "HSE06": 325.3, "methods_agree_on_the_sign": "yes"}, "zinc blende": {"r²SCAN+rVV10": 91.7, "r²SCAN": 91.2, "PBEsol": 88.6, "LDA": 90.4, "HSE06": 95.8, "methods_agree_on_the_sign": "yes"}}, "lowest_of_these": {"r²SCAN+rVV10": "wurtzite", "r²SCAN": "wurtzite", "PBEsol": "wurtzite", "LDA": "wurtzite", "HSE06": "wurtzite"}, "changes": {"from": "AlN, stress-free", "the layered hexagonal (held flat) phase's energy over the wurtzite phase's, in meV per formula unit": {"r²SCAN+rVV10": 8.4, "r²SCAN": 4.6, "PBEsol": -0.5, "LDA": 4.9, "HSE06": 5.6, "methods_agree_on_the_sign": "too close to tell"}, "the rock salt phase's energy over the wurtzite phase's, in meV per formula unit": {"r²SCAN+rVV10": 13.5, "r²SCAN": 6.0, "PBEsol": 35.6, "LDA": 45.7, "HSE06": 34.9, "methods_agree_on_the_sign": "yes"}, "the zinc blende phase's energy over the wurtzite phase's, in meV per formula unit": {"r²SCAN+rVV10": 43.8, "r²SCAN": 42.9, "PBEsol": 44.1, "LDA": 45.3, "HSE06": 43.5, "methods_agree_on_the_sign": "yes"}, "the wurtzite phase's gap, in eV": {"r²SCAN+rVV10": -1.75, "r²SCAN": -1.73, "PBEsol": -1.47, "LDA": -1.74, "HSE06": -1.77, "methods_agree_on_the_sign": "yes"}, "the wurtzite phase's last filled and first empty levels, in eV": {"HSE06": [0.32, -1.45]}}, "phases": {"wurtzite": {"search": "PET-MAD relaxed 51 starts, of which 51 kept this phase, and r²SCAN+rVV10 refined 2.", "r²SCAN+rVV10": {"a_A": 3.341, "c_A": 5.191, "c_over_a": 1.554, "mean_u": 0.391, "least_and_most_buckling_of_a_column_A": [0.27, 0.75], "volume_per_cation_site_A3": 25.09, "by_element": {"Al": {"coordination": 3.9, "bond_A": 1.922, "bader_charge_e": 2.48}, "Dy": {"coordination": 4.0, "bond_A": 2.232, "bader_charge_e": 1.86}, "N": {"coordination": 3.4, "bond_A": 1.966, "bader_charge_e": -2.28}}}, "r²SCAN": {"a_A": 3.346, "c_A": 5.205}, "PBEsol": {"a_A": 3.347, "c_A": 5.177}, "LDA": {"a_A": 3.319, "c_A": 5.133}, "gap_eV": {"r²SCAN+rVV10": 3.14, "r²SCAN": 3.17, "PBEsol": 2.64, "LDA": 2.68, "HSE06": 3.86}}, "layered hexagonal (held flat)": {"r²SCAN+rVV10": {"a_A": 3.518, "c_A": 4.582, "c_over_a": 1.302, "mean_u": 0.5, "least_and_most_buckling_of_a_column_A": [0.0, 0.0], "volume_per_cation_site_A3": 24.56, "by_element": {"Al": {"coordination": 4.0, "bond_A": 1.958, "bader_charge_e": 2.49}, "Dy": {"coordination": 4.7, "bond_A": 2.256, "bader_charge_e": 1.87}, "N": {"coordination": 3.7, "bond_A": 2.013, "bader_charge_e": -2.28}}}, "r²SCAN": {"a_A": 3.523, "c_A": 4.603}, "PBEsol": {"a_A": 3.528, "c_A": 4.543}, "LDA": {"a_A": 3.501, "c_A": 4.498}, "gap_eV": {"r²SCAN+rVV10": 1.71, "r²SCAN": 1.76, "PBEsol": 1.32, "LDA": 1.25, "HSE06": 2.39}, "last_filled_and_first_empty_levels'_shifts_from_the_wurtzite_phase_eV": {"HSE06": [0.97, -0.49]}}, "rock salt": {"search": "PET-MAD relaxed 59 starts, of which 59 kept this phase, and r²SCAN+rVV10 refined 5.", "r²SCAN+rVV10": {"a_A": 4.45, "volume_per_cation_site_A3": 22.02, "by_element": {"Al": {"coordination": 4.7, "bond_A": 2.011, "bader_charge_e": 2.49}, "Dy": {"coordination": 5.4, "bond_A": 2.335, "bader_charge_e": 1.9}, "N": {"coordination": 4.2, "bond_A": 2.066, "bader_charge_e": -2.29}}}, "r²SCAN": {"a_A": 4.467}, "PBEsol": {"a_A": 4.444}, "LDA": {"a_A": 4.39}, "gap_eV": {"r²SCAN+rVV10": 1.98, "r²SCAN": 2.06, "PBEsol": 1.57, "LDA": 1.39, "HSE06": 2.68}, "last_filled_and_first_empty_levels'_shifts_from_the_wurtzite_phase_eV": {"HSE06": [0.66, -0.52]}}, "zinc blende": {"search": "PET-MAD relaxed 51 starts, of which 51 kept this phase, and r²SCAN+rVV10 refined 2.", "r²SCAN+rVV10": {"a_A": 4.651, "volume_per_cation_site_A3": 25.15, "by_element": {"Al": {"coordination": 4.0, "bond_A": 1.921, "bader_charge_e": 2.48}, "Dy": {"coordination": 4.0, "bond_A": 2.23, "bader_charge_e": 1.85}, "N": {"coordination": 3.4, "bond_A": 1.966, "bader_charge_e": -2.27}}}, "r²SCAN": {"a_A": 4.66}, "PBEsol": {"a_A": 4.653}, "LDA": {"a_A": 4.614}, "gap_eV": {"r²SCAN+rVV10": 2.99, "r²SCAN": 3.02, "PBEsol": 2.53, "LDA": 2.56, "HSE06": 3.7}, "last_filled_and_first_empty_levels'_shifts_from_the_wurtzite_phase_eV": {"HSE06": [-0.05, -0.2]}}}, "r²SCAN+rVV10_structure_of_the_wurtzite_phase": {"cell_A": [[10.023, 0.0, 0.0], [0.0, 11.574, 0.0], [0.0, 0.0, 10.382]], "fractional_positions": {"Al": "0.9992 0.0168 0.9970; 0.1668 0.2412 0.9999; 0.9963 0.1563 0.2475; 0.9920 0.0131 0.5041; 0.1439 0.2568 0.5021; 0.9916 0.1718 0.7505; 0.1586 0.4116 0.7514; 0.9894 0.6761 0.2665; 0.1529 0.9306 0.2625; 0.9851 0.4951 0.5162; 0.9892 0.6707 0.7431; 0.1549 0.9223 0.7523; 0.3310 0.1689 0.2666; 0.5104 0.4045 0.2628; 0.5170 0.2482 0.4901; 0.3389 0.4933 0.0104; 0.5037 0.7435 0.9951; 0.5195 0.9214 0.2633; 0.5215 0.7505 0.5082; 0.5125 0.9071 0.7415; 0.8305 0.2442 0.9903; 0.6757 0.1568 0.2651; 0.6814 0.9958 0.5030; 0.8330 0.2480 0.5082; 0.6768 0.1608 0.7386; 0.8287 0.4112 0.7451; 0.6536 0.4962 0.9942; 0.8425 0.9228 0.2640; 0.6817 0.5020 0.5102; 0.8284 0.7509 0.5108; 0.6751 0.6678 0.7461; 0.8428 0.9249 0.7412", "Dy": "0.1545 0.4076 0.2358; 0.9896 0.4927 0.9751; 0.1465 0.7590 0.0080; 0.1538 0.7592 0.4923; 0.3383 0.9925 0.0085; 0.5076 0.2559 0.0138; 0.3439 0.0012 0.4835; 0.3263 0.1629 0.7330; 0.5092 0.4133 0.7382; 0.3430 0.6758 0.2372; 0.3314 0.4904 0.4848; 0.3351 0.6735 0.7539; 0.6724 0.9997 0.9965; 0.8297 0.4077 0.2525; 0.8217 0.7601 0.9894; 0.6727 0.6674 0.2499", "N": "0.9973 0.0019 0.1879; 0.1647 0.2187 0.1856; 0.9893 0.1704 0.4368; 0.1291 0.4119 0.4477; 0.0006 0.0123 0.6877; 0.1354 0.2599 0.6855; 0.9994 0.1769 0.9378; 0.1869 0.4022 0.9510; 0.9883 0.5309 0.1861; 0.1468 0.7672 0.2335; 0.9706 0.6522 0.4514; 0.1416 0.9431 0.4388; 0.9951 0.4989 0.7089; 0.1416 0.7626 0.7110; 0.9876 0.6683 0.9191; 0.1475 0.9379 0.9340; 0.3414 0.0011 0.2373; 0.5063 0.2387 0.2321; 0.3256 0.1994 0.4523; 0.5346 0.4096 0.4480; 0.3343 0.9697 0.7022; 0.5231 0.2312 0.6722; 0.3254 0.1713 0.9457; 0.4927 0.4317 0.9463; 0.3531 0.4797 0.2058; 0.5145 0.7819 0.1721; 0.3578 0.6821 0.4575; 0.5373 0.9036 0.4427; 0.3098 0.4897 0.6953; 0.5285 0.7528 0.6865; 0.3385 0.6577 0.9824; 0.5073 0.8896 0.9196; 0.6772 0.0011 0.2164; 0.8327 0.2243 0.1782; 0.6786 0.1600 0.4479; 0.8314 0.4104 0.4689; 0.6747 0.9977 0.6904; 0.8332 0.2480 0.6911; 0.6797 0.1725 0.9193; 0.7992 0.4009 0.9329; 0.6473 0.4845 0.1775; 0.8516 0.7700 0.2048; 0.6745 0.6629 0.4618; 0.8422 0.9168 0.4522; 0.6921 0.5129 0.6893; 0.8328 0.7579 0.6976; 0.6467 0.6511 0.9330; 0.8581 0.9371 0.9211"}}, "run_times": ["one phase's search with PET-MAD, and its r²SCAN+rVV10 relaxations in our DFT code, 6 runs (96 atoms): 109 to 381 s each on 8 vCPUs (AMD EPYC, Intel Xeon).", "one route's r²SCAN+rVV10 relaxations and elastic bands in our DFT code, with starts and steps from PET-MAD (96 atoms): 1,586 s on 8 vCPUs (Intel Xeon).", "r²SCAN+rVV10 single points in our DFT code, with a search for lower electronic states and Bader charges (96 atoms): 889 s on 8 vCPUs (AMD EPYC).", "the phases, bands and saddle relaxed again in r²SCAN, in our DFT code, with steps from PET-MAD (96 atoms): 602 s on 8 vCPUs (Intel Xeon).", "r²SCAN single points in our DFT code, with a search for lower electronic states (96 atoms): 257 s on 8 vCPUs (AMD EPYC).", "the phases, bands and saddle relaxed again in PBEsol, in our DFT code, with steps from PET-MAD (96 atoms): 582 s on 8 vCPUs (Intel Xeon).", "PBEsol single points in our DFT code, with a search for lower electronic states (96 atoms): 229 s on 8 vCPUs (Intel Xeon).", "the phases, bands and saddle relaxed again in LDA, in our DFT code, with steps from PET-MAD (96 atoms): 352 s on 8 vCPUs (AMD EPYC).", "LDA single points in our DFT code, with a search for lower electronic states (96 atoms): 333 s on 8 vCPUs (Intel Xeon).", "HSE06 single points in our DFT code, with a search for lower electronic states (96 atoms): 1,179 s on 16 vCPUs (Intel Xeon)."]}